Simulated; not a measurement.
{"formula": "NaPrP2S6", "space_group": "P2_1/c", "property": "band gap", "method": {"name": "HSE06, without phonons or spin–orbit coupling", "program": "our DFT code", "known_error": "In our tests on six semiconductors with 4f electrons in the core, HSE06's gap was narrower than the measured one, mostly an edge of absorption, by 0.35 eV on average and by up to 0.6."}, "notes": ["HSE06's band edges were sought on its k-mesh, at points where the ground state's bands lie at or near their edges, and where its own levels pointed to a narrower gap. So a place that symmetry doesn't fix is usually taken from those bands, and is only rough.", "Real 4f levels can lie within the gap, and absorb light below it.", "Coordinates of k are in the reciprocal axes of the conventional cell.", "The remaining notes are on the crystal's structure and ground state.", "Pr is calculated as trivalent, with its 4f electrons held in the core, so their moment and levels are left out. Its PAW file is pslibrary's, regenerated with an added f projector that was set by agreement with VASP."], "structure": {"cell": {"a": 11.769, "b": 7.469, "c": 11.222, "beta": 112.03}, "sites": [["Na", "4e", 0.1424, 0.1137, 0.3735], ["Pr", "4e", 0.3428, 0.6092, 0.5875], ["P", "4e", 0.1925, 0.6147, 0.2446], ["P", "4e", 0.3233, 0.1011, 0.7467], ["S", "4e", 0.0912, 0.5084, 0.3354], ["S", "4e", 0.1158, 0.6929, 0.0603], ["S", "4e", 0.2155, 0.211, 0.1294], ["S", "4e", 0.3033, 0.6854, 0.848], ["S", "4e", 0.4059, 0.1868, 0.9313], ["S", "4e", 0.4468, 0.5192, 0.1844]], "relaxed_in": "r²SCAN", "starting_structure": "a measured one from the Crystallography Open Database"}, "values": {"band_gap_eV": 3.82, "gap_type": "indirect", "valence_top_at": "near k = (0.3, 0.3, −0.36)", "conduction_bottom_at": "Γ", "least_direct_gap_eV": 3.87, "least_direct_gap_at": "Γ"}, "ground_state": {"method": "r²SCAN", "program": "our DFT code", "energy_above_hull_meV_per_atom": 0, "band_gap_eV": 3.19, "magnetic_order_without_4f_moments": "none"}, "run_times": {"this_property": ["Our DFT code, HSE06 single point with band energies (40 atoms, 9 k-points, bands at 10 k-points): 9.0 min on 32 vCPUs (Intel Xeon)."]}}